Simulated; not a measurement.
{"formula": "FeNiAs6", "space_group": "C2/m", "property": "relaxed structure and formation energy", "method": {"name": "r²SCAN", "program": "dft", "known_error": "On compounds other than oxides and halides in our tests, it missed measured formation enthalpies by 0.06 eV per atom and volumes by 1.6% on average. Its competing phases and elements may have used any of our builds. Put on one zero, their energies agreed within 0.13 meV per atom in nine of ten, but about one magnetic run in fifty ended in another state."}, "notes": ["A learned potential took the relaxation's first steps, and DFT finished it. No distortion of lower symmetry was looked for, except any that an order of spins or orbitals brings, so the crystal may be unstable against one.", "The hull is built from a list of measured and predicted phases of these elements, in the same method. Most of those were relaxed by a learned potential and then loosely by DFT, which in a few left the potential's cell as it was.", "In our tests the cohesive energies of 22 transition metals missed by 0.4 eV per atom on average, and a compound carries its elements' errors in proportion.", "A label such as As1 counts that element's sites, in the structure's order.", "Our list of phases has no other structure of this formula, so none was compared.", "r²SCAN puts the magnetic metals Cr, Fe and Co too low in energy beside many of their compounds, so one that has been made can seem unstable, most of all where that element is among its competing phases. In our tests, the formation energies of CoSb, Co₂P, Zr₂Co, HfCo₂, FeGe, FeSi and Cr₃Si lay about 0.1 to 0.2 eV per atom above measured ones, but those of Pt's alloys with Cr or Fe (CrPt₃, FePt, FePt₃ and Fe₃Pt) lay about as far below."], "caution": "Some of these results are doubtful; see the notes after them.", "structure": {"cell": {"a": 11.636, "b": 8.245, "c": 8.238, "beta": 134.9}, "sites": [["Fe", "4e", 0.25, 0.25, 0], ["Ni", "4f", 0.25, 0.25, 0.5], ["As", "4i", 0.152, 0, 0.5029], ["As", "4i", 0.1642, 0, 0.8158], ["As", "8j", 0.0043, 0.3495, 0.6617], ["As", "8j", 0.1502, 0.1573, 0.1463]], "relaxed_in": "r²SCAN", "before_relaxation": {"source": "a calculated one from the Alexandria database", "space_group": "C2/m", "cell": {"a": 11.743, "b": 8.317, "c": 8.311, "beta": 134.92}, "sites": [["Fe", "4e", 0.25, 0.25, 0], ["Ni", "4f", 0.25, 0.25, 0.5], ["As", "4i", 0.1516, 0, 0.5013], ["As", "4i", 0.165, 0, 0.8178], ["As", "8j", 0.0048, 0.3483, 0.6624], ["As", "8j", 0.1514, 0.1576, 0.1473]]}}, "values": {"formation_energy_eV_per_atom": -0.203, "energy_above_hull_meV_per_atom": 0, "cohesive_energy_eV_per_atom": 3.52, "band_gap_eV": 0.0, "states_at_fermi_level_per_eV_per_atom": 0.012, "unenhanced_sommerfeld_coefficient_mJ_per_K2_per_mol_of_atoms": 0.03, "density_g_per_cm3": 6.69, "volume_Å3_per_atom": 17.5, "magnetic_order": "none", "dimensions_of_bonding": 3, "is_polar": false, "nearest_neighbours_Å": {"Fe–As": 2.31, "Ni–As": 2.36}, "neighbours": {"Fe": "6 As (2 at 2.31, 2 at 2.32 and 2 at 2.33 Å) [FeAs₆ octahedron, angles 84 to 96°]", "Ni": "6 As (2 at 2.36 and 4 at 2.38 Å) [NiAs₆ octahedron, angles 84 to 96°]", "As1": "2 Ni at 2.36 Å and 2 As at 2.48 and 2.61 Å", "As2": "2 Fe at 2.33 Å and 2 As at 2.48 and 2.61 Å", "As3": "1 Fe at 2.32 Å, 1 Ni at 2.38 Å and 2 As at 2.48 and 2.59 Å", "As4": "1 Fe at 2.31 Å, 1 Ni at 2.38 Å and 2 As at 2.48 and 2.59 Å"}, "lowest_mixture_of_other_formulas": [{"formula": "FeNiAs4", "space_group": "P2/m", "share_of_atoms": 0.75, "formation_energy_eV_per_atom": -0.216, "structure_is_from": "the Materials Project"}, {"formula": "As", "share_of_atoms": 0.25}], "energy_above_that_mixture_meV_per_atom": -40}, "notes_on_the_results": {"notes": ["The states at the Fermi level are averaged over about 0.1 eV. The mesh of k-points doesn't resolve so few, so they and the Sommerfeld coefficient are only rough.", "Through its 6 As, Fe shares corners with 2 Fe (Fe–As–Fe 125°) and 4 Ni. Through its 6 As, Ni shares corners with 4 Fe and 2 Ni (Ni–As–Ni 121°).", "The formation energy is relative to ferromagnetic bcc Fe, ferromagnetic fcc Ni and black As (not its usual form).", "The relaxed crystal is itself among the listed phases, one from Alexandria.", "No lower state came from starting with parallel or opposed spins.", "It has no gap, as the valence and conduction bands overlap, by at least 0.03 eV.", "Its bands, in r²SCAN, touch or overlap only slightly, and that functional can close a real gap."]}, "run_times": {"relaxation_and_ground_state": ["The learned potential PET-OMat, first guess at the structure, which DFT may not use (16 atoms): 10 s on 4 vCPUs (AMD EPYC).", "r²SCAN single point, 2 runs (16 atoms): 20 s (108 k-points, light settings) and 30 s (32 k-points, spin-polarised) on 4 vCPUs (AMD EPYC).", "r²SCAN single point, 9 runs: from 14 s (16 atoms, 108 k-points, spin-polarised, light settings) to 67 s (32 atoms, 48 k-points, spin-polarised, light settings) on 16 vCPUs (AMD EPYC), summing to 4.6 min.", "r²SCAN relaxation (16 atoms, 180 k-points, 6 steps): 22 s on 16 vCPUs (AMD EPYC).", "r²SCAN single point with band energies, 3 runs (16 atoms, 180 k-points): from 18 s (bands at 35 k-points) to 29 s (bands at 249 k-points) on 16 vCPUs (AMD EPYC), summing to 65 s.", "Together these used 1.7 vCPU-hours."]}}